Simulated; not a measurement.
{"formula": "C14H10Br2HgN4S2", "space_group": "C2/c", "property": "band gap", "method": {"name": "HSE06, without phonons or spin–orbit coupling, but for the values that name the coupling", "program": "dft", "known_error": "In our tests on 150 semiconductors to which it gave 1 to 4 eV, HSE06 missed the measured gap by 0.3 eV on average, and was up to about 1 eV too narrow in ionic ones."}, "notes": ["The change that spin–orbit coupling makes to the gap is from HSE06 made self-consistent with it.", "Coordinates of k are in the reciprocal axes of the conventional cell."], "values": {"band_gap_eV": 3.78, "gap_type": "indirect", "valence_top_at": "zone-boundary point k = (1, 0, 0)", "conduction_bottom_at": "Γ", "least_direct_gap_eV": 3.85, "least_direct_gap_at": "Γ", "band_gap_with_spin_orbit_eV": 3.77, "least_direct_gap_with_spin_orbit_eV": 3.84}, "structure": {"cell": {"a": 16.165, "b": 12.366, "c": 9.738, "beta": 117.42}, "sites": [["Hg", "4e", 0, 0.2438, 0.25], ["C", "8f", 0.031, 0.0943, 0.827], ["C", "8f", 0.0598, 0.1957, 0.8986], ["C", "8f", 0.1035, 0.4842, 0.2308], ["C", "8f", 0.1473, 0.3387, 0.1338], ["C", "8f", 0.1556, 0.4457, 0.6906], ["C", "8f", 0.2043, 0.4022, 0.095], ["C", "8f", 0.207, 0.4872, 0.6212], ["N", "8f", 0.0303, 0.2888, 0.8252], ["N", "8f", 0.0976, 0.3782, 0.2003], ["H", "8f", 0.0569, 0.0197, 0.8915], ["H", "8f", 0.0659, 0.4855, 0.7903], ["H", "8f", 0.1552, 0.3601, 0.7129], ["H", "8f", 0.2435, 0.3654, 0.0421], ["H", "8f", 0.2485, 0.4345, 0.5881], ["S", "8f", 0.1387, 0.1972, 0.0979], ["Br", "8f", 0.1307, 0.1789, 0.5072]], "relaxed_in": "r²SCAN+rVV10", "starting_structure": "a measured one from the Crystallography Open Database"}, "ground_state": {"method": "r²SCAN+rVV10", "program": "dft", "energy_above_hull_meV_per_atom": 319, "band_gap_eV": 2.93, "band_gap_with_spin_orbit_eV": 2.92, "magnetic_order": "none"}, "run_times": {"this_property": ["HSE06 single point with band energies, 2 runs (66 atoms): 25 s (6 k-points, bands at 1 k-point) and 39 s (12 k-points, bands at 3 k-points) on 32 vCPUs (AMD EPYC).", "HSE06+SOC single point with band energies (66 atoms, 6 k-points, bands at 1 k-point): 2.0 min on 32 vCPUs (AMD EPYC).", "Together these used 98 vCPU-minutes."]}}